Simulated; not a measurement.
{"formula": "Cs2CaTa6Cl18", "space_group": "R-3", "property": "infrared spectrum", "method": {"name": "r²SCAN, from the harmonic vibrations at Γ and the Born charges", "program": "dft", "known_error": "In our tests of r²SCAN on 200 measured infrared and Raman lines of 41 crystals, half of the frequencies were within 1.6% and nine in ten within 7%, soft ones worst, but no intensity was compared with a measurement."}, "notes": ["By symmetry, the optical modes are 13Ag + 13Eg, seen in Raman spectra alone; and 13Au + 13Eu, seen in infrared spectra alone.", "Only a few kinds of bond are examined in naming a mode's motion, so it may also stretch others.", "The lines are at their harmonic, transverse frequencies. Stability away from Γ wasn't calculated. Intensities are areas, averaged over directions and for a mole of the formula as it's written. A relative one has the largest as 100, and is null where symmetry forbids the line. Brackets give the direction of the field that is absorbed. Only the main shares of the kinetic energy are given.", "The values leave out spin–orbit coupling.", "The remaining notes are on the crystal's structure and ground state.", "The gap of a halide in r²SCAN is typically 25 to 35% too narrow, by our tests.", "With spin–orbit coupling a gap in r²SCAN is usually too narrow, so it needn't be nearer the real one than the gap without."], "caution": "Some of these results are doubtful; see the notes after them.", "structure": {"cell": {"a": 9.504, "c": 26.023}, "sites": [["Cs", "6c", 0, 0, 0.2754], ["Ca", "3a", 0, 0, 0], ["Ta", "18f", 0.041, 0.1922, 0.5451], ["Cl", "18f", 0.0144, 0.2453, 0.938], ["Cl", "18f", 0.0486, 0.2299, 0.392], ["Cl", "18f", 0.0544, 0.2578, 0.1662]], "relaxed_in": "r²SCAN", "starting_structure": "a calculated one from the Materials Cloud three-dimensional crystals database, as copied in the data set Massive Atomic Diversity"}, "values": {"infrared_active_lines": 26, "strongest_line_cm-1": 214, "its_intensity_km_per_mol": 778, "total_intensity_km_per_mol": 3423, "highest_polar_longitudinal_frequency_cm-1": 327, "lines": [{"frequency_cm-1": 50, "symmetry": "Eg", "relative_intensity": null, "raman_active": true, "kinetic_energy": "Cs 48%, Cl 32%, Ta 20%"}, {"frequency_cm-1": 50, "symmetry": "Ag", "relative_intensity": null, "raman_active": true, "kinetic_energy": "Cs 69%, Cl 20%"}, {"frequency_cm-1": 53, "symmetry": "Eu (⊥ c)", "relative_intensity": 8, "raman_active": false, "kinetic_energy": "Cs 84%"}, {"frequency_cm-1": 56, "symmetry": "Eg", "relative_intensity": null, "raman_active": true, "kinetic_energy": "Cs 51%, Cl 29%, Ta 20%"}, {"frequency_cm-1": 59, "symmetry": "Au (∥ c)", "relative_intensity": 4, "raman_active": false, "kinetic_energy": "Cs 85%"}, {"frequency_cm-1": 62, "symmetry": "Ag", "relative_intensity": null, "raman_active": true, "kinetic_energy": "Cl 39%, Ta 33%, Cs 28%", "motion": "turns Ta₆Cl₁₈ groups"}, {"frequency_cm-1": 102, "symmetry": "Eu (⊥ c)", "relative_intensity": 1, "raman_active": false, "kinetic_energy": "Cl 79%, Ta 17%", "motion": "bends Ta₆Cl₁₈ groups"}, {"frequency_cm-1": 110, "symmetry": "Au (∥ c)", "relative_intensity": 1, "raman_active": false, "kinetic_energy": "Cl 63%, Ta 19%, Ca 18%", "motion": "bends Ta₆Cl₁₈ groups"}, {"frequency_cm-1": 115, "symmetry": "Eu (⊥ c)", "relative_intensity": 4, "raman_active": false, "kinetic_energy": "Cl 71%, Ca 22%", "motion": "bends Ta₆Cl₁₈ groups"}, {"frequency_cm-1": 115, "symmetry": "Eg", "relative_intensity": null, "raman_active": true, "kinetic_energy": "Cl 97%", "motion": "bends Ta₆Cl₁₈ groups"}, {"frequency_cm-1": 117, "symmetry": "Au (∥ c)", "relative_intensity": 6, "raman_active": false, "kinetic_energy": "Cl 85%", "motion": "bends Ta₆Cl₁₈ groups"}, {"frequency_cm-1": 119, "symmetry": "Eu (⊥ c)", "relative_intensity": 4, "raman_active": false, "kinetic_energy": "Cl 93%", "motion": "bends Ta₆Cl₁₈ groups"}, {"frequency_cm-1": 122, "symmetry": "Ag", "relative_intensity": null, "raman_active": true, "kinetic_energy": "Cl 97%", "motion": "bends Ta₆Cl₁₈ groups"}, {"frequency_cm-1": 125, "symmetry": "Eg", "relative_intensity": null, "raman_active": true, "kinetic_energy": "Ta 73%, Cl 26%", "motion": "bends Ta₆Cl₁₈ groups"}, {"frequency_cm-1": 129, "symmetry": "Ag", "relative_intensity": null, "raman_active": true, "kinetic_energy": "Cl 91%", "motion": "bends Ta₆Cl₁₈ groups"}, {"frequency_cm-1": 141, "symmetry": "Eg", "relative_intensity": null, "raman_active": true, "kinetic_energy": "Cl 57%, Ta 43%", "motion": "bends Ta₆Cl₁₈ groups"}, {"frequency_cm-1": 144, "symmetry": "Au (∥ c)", "relative_intensity": 12, "raman_active": false, "kinetic_energy": "Cl 64%, Ta 21%", "motion": "bends Ta₆Cl₁₈ groups"}, {"frequency_cm-1": 146, "symmetry": "Eg", "relative_intensity": null, "raman_active": true, "kinetic_energy": "Cl 52%, Ta 48%", "motion": "bends Ta₆Cl₁₈ groups"}, {"frequency_cm-1": 146, "symmetry": "Eu (⊥ c)", "relative_intensity": 10, "raman_active": false, "kinetic_energy": "Cl 64%, Ta 32%", "motion": "bends Ta₆Cl₁₈ groups"}, {"frequency_cm-1": 147, "symmetry": "Ag", "relative_intensity": null, "raman_active": true, "kinetic_energy": "Ta 62%, Cl 37%", "motion": "bends Ta₆Cl₁₈ groups"}, {"frequency_cm-1": 152, "symmetry": "Eu (⊥ c)", "relative_intensity": 0, "raman_active": false, "kinetic_energy": "Cl 57%, Ta 40%", "motion": "bends Ta₆Cl₁₈ groups"}, {"frequency_cm-1": 152, "symmetry": "Au (∥ c)", "relative_intensity": 3, "raman_active": false, "kinetic_energy": "Cl 61%, Ta 29%", "motion": "bends Ta₆Cl₁₈ groups"}, {"frequency_cm-1": 155, "symmetry": "Eg", "relative_intensity": null, "raman_active": true, "kinetic_energy": "Cl 85%", "motion": "bends Ta₆Cl₁₈ groups"}, {"frequency_cm-1": 155, "symmetry": "Au (∥ c)", "relative_intensity": 0, "raman_active": false, "kinetic_energy": "Cl 86%", "motion": "bends Ta₆Cl₁₈ groups"}, {"frequency_cm-1": 157, "symmetry": "Ag", "relative_intensity": null, "raman_active": true, "kinetic_energy": "Cl 77%, Ta 23%", "motion": "bends Ta₆Cl₁₈ groups"}, {"frequency_cm-1": 160, "symmetry": "Ag", "relative_intensity": null, "raman_active": true, "kinetic_energy": "Cl 82%, Ta 18%", "motion": "bends Ta₆Cl₁₈ groups"}, {"frequency_cm-1": 161, "symmetry": "Eg", "relative_intensity": null, "raman_active": true, "kinetic_energy": "Cl 77%, Ta 23%", "motion": "bends Ta₆Cl₁₈ groups"}, {"frequency_cm-1": 167, "symmetry": "Au (∥ c)", "relative_intensity": 0, "raman_active": false, "kinetic_energy": "Cl 51%, Ta 34%, Ca 15%", "motion": "bends Ta₆Cl₁₈ groups"}, {"frequency_cm-1": 171, "symmetry": "Eu (⊥ c)", "relative_intensity": 20, "raman_active": false, "kinetic_energy": "Cl 43%, Ta 31%, Ca 26%", "motion": "bends Ta₆Cl₁₈ groups"}, {"frequency_cm-1": 196, "symmetry": "Ag", "relative_intensity": null, "raman_active": true, "kinetic_energy": "Ta 80%, Cl 20%", "motion": "bends Ta₆Cl₁₈ groups"}, {"frequency_cm-1": 198, "symmetry": "Eg", "relative_intensity": null, "raman_active": true, "kinetic_energy": "Cl 90%", "motion": "stretches Ta–Cl"}, {"frequency_cm-1": 198, "symmetry": "Au (∥ c)", "relative_intensity": 2, "raman_active": false, "kinetic_energy": "Ta 66%, Cl 21%", "motion": "bends Ta₆Cl₁₈ groups"}, {"frequency_cm-1": 199, "symmetry": "Eu (⊥ c)", "relative_intensity": 34, "raman_active": false, "kinetic_energy": "Ta 62%, Cl 23%, Ca 15%"}, {"frequency_cm-1": 211, "symmetry": "Au (∥ c)", "relative_intensity": 75, "raman_active": false, "kinetic_energy": "Cl 75%, Ca 20%", "motion": "stretches Ta–Cl"}, {"frequency_cm-1": 214, "symmetry": "Eu (⊥ c)", "relative_intensity": 100, "raman_active": false, "kinetic_energy": "Cl 75%, Ca 20%", "motion": "stretches Ta–Cl"}, {"frequency_cm-1": 228, "symmetry": "Ag", "relative_intensity": null, "raman_active": true, "kinetic_energy": "Cl 100%", "motion": "stretches Ta–Cl antisymmetrically"}, {"frequency_cm-1": 241, "symmetry": "Eu (⊥ c)", "relative_intensity": 0, "raman_active": false, "kinetic_energy": "Cl 92%", "motion": "stretches Ta–Cl antisymmetrically"}, {"frequency_cm-1": 244, "symmetry": "Au (∥ c)", "relative_intensity": 2, "raman_active": false, "kinetic_energy": "Cl 91%", "motion": "stretches Ta–Cl antisymmetrically"}, {"frequency_cm-1": 246, "symmetry": "Ag", "relative_intensity": null, "raman_active": true, "kinetic_energy": "Cl 87%", "motion": "stretches Ta–Cl antisymmetrically"}, {"frequency_cm-1": 259, "symmetry": "Eg", "relative_intensity": null, "raman_active": true, "kinetic_energy": "Cl 83%, Ta 17%", "motion": "stretches Ta–Cl antisymmetrically"}, {"frequency_cm-1": 263, "symmetry": "Ag", "relative_intensity": null, "raman_active": true, "kinetic_energy": "Cl 87%", "motion": "stretches Ta–Cl antisymmetrically"}, {"frequency_cm-1": 266, "symmetry": "Eg", "relative_intensity": null, "raman_active": true, "kinetic_energy": "Cl 99%", "motion": "stretches Ta–Cl"}, {"frequency_cm-1": 266, "symmetry": "Au (∥ c)", "relative_intensity": 7, "raman_active": false, "kinetic_energy": "Cl 93%", "motion": "stretches Ta–Cl"}, {"frequency_cm-1": 267, "symmetry": "Eu (⊥ c)", "relative_intensity": 13, "raman_active": false, "kinetic_energy": "Cl 93%", "motion": "stretches Ta–Cl"}, {"frequency_cm-1": 306, "symmetry": "Eu (⊥ c)", "relative_intensity": 9, "raman_active": false, "kinetic_energy": "Cl 88%", "motion": "stretches Ta–Cl"}, {"frequency_cm-1": 308, "symmetry": "Eg", "relative_intensity": null, "raman_active": true, "kinetic_energy": "Cl 98%", "motion": "stretches Ta–Cl"}, {"frequency_cm-1": 309, "symmetry": "Au (∥ c)", "relative_intensity": 40, "raman_active": false, "kinetic_energy": "Cl 84%, Ta 16%", "motion": "stretches Ta–Cl"}, {"frequency_cm-1": 315, "symmetry": "Eu (⊥ c)", "relative_intensity": 81, "raman_active": false, "kinetic_energy": "Cl 85%, Ta 15%", "motion": "stretches Ta–Cl"}, {"frequency_cm-1": 317, "symmetry": "Au (∥ c)", "relative_intensity": 0, "raman_active": false, "kinetic_energy": "Cl 88%", "motion": "stretches Ta–Cl"}, {"frequency_cm-1": 326, "symmetry": "Eg", "relative_intensity": null, "raman_active": true, "kinetic_energy": "Cl 75%, Ta 25%", "motion": "stretches Ta–Cl"}, {"frequency_cm-1": 326, "symmetry": "Ag", "relative_intensity": null, "raman_active": true, "kinetic_energy": "Cl 76%, Ta 24%", "motion": "stretches Ta–Cl"}, {"frequency_cm-1": 336, "symmetry": "Ag", "relative_intensity": null, "raman_active": true, "kinetic_energy": "Cl 87%", "motion": "stretches Ta–Cl symmetrically"}]}, "ground_state": {"method": "r²SCAN", "program": "dft", "energy_above_hull_meV_per_atom": 0, "magnetic_order": "none"}, "notes_on_the_results": {"notes": ["The second strongest line, at 315 cm⁻¹, is 81% as strong as the strongest, so a small error could make them change places.", "The Born charges, as means over directions and each element's atoms, are 1.49 for Cs, 3.08 for Ca, 1.87 for Ta and −0.96 for Cl. A line's dipole needn't follow from the mean Born charges, since their principal values run from 1.33 to 2.94 for Ta and from −2.56 to −0.20 for Cl."]}, "run_times": {"this_property": ["r²SCAN DFPT Γ-point phonons, permittivity and Born charges with their ground state (27 atoms, 25 k-points, further k-points of its own for the field's response): 1.7 min on 16 vCPUs (Intel Xeon)."]}}